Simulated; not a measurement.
{"formula": "RbAlSiO4", "space_group": "Pna2_1", "property": "lattice thermal conductivity", "of": {"temperature_K": 600}, "method": {"name": "the phonons' Boltzmann equation with three-phonon, four-phonon and isotope scattering, and wave-like tunnelling between branches, on forces from r²SCAN", "program": "The DFT code, phono3py 4.13 and FourPhonon 1.3, with our own scripts for the force constants", "known_error": "In our tests near 300 K, some in PBEsol, crystals that were too anharmonic for this method or had imaginary modes came out at 0.3 to 4 times the measured value."}, "notes": ["The crystal is taken as perfectly ordered, and any mixing of its elements on one kind of site, as in a solid solution, would usually lower the conductivity, and greatly if their masses differ widely.", "An element's sites are numbered in the order in which the structure lists them.", "Wavevectors q are in the reciprocal axes of the conventional cell.", "The remaining notes are on the crystal's structure and ground state.", "The gap in r²SCAN is typically 20 to 30% too narrow, by our tests."], "caution": "Some of these results are doubtful; see the notes after them.", "structure": {"cell": {"a": 8.756, "b": 9.209, "c": 5.324}, "sites": [["Rb", "4a", 0.0011, 0.2065, 0], ["Al", "4a", 0.1875, 0.5832, 0.0196], ["Si", "4a", 0.1934, 0.416, 0.52], ["O", "4a", 0.0097, 0.415, 0.5184], ["O", "4a", 0.2423, 0.9595, 0.743], ["O", "4a", 0.2429, 0.0337, 0.2237], ["O", "4a", 0.2476, 0.7564, 0.1024]], "relaxed_in": "r²SCAN", "starting_structure": "a calculated one from the Materials Project"}, "values": {"conductivity_W_per_m_K": null}, "ground_state": {"method": "r²SCAN", "program": "dft", "energy_above_hull_meV_per_atom": 0, "magnetic_order": "none"}, "notes_on_the_results": {"notes": ["The conductivity isn't settled, since the calculation gives its phonons a mean width of 11.8% of their frequencies, which is too wide for the method, whose limit is 8%. That width may be the method's error, since the crystal has stiff bonds, with phonons up to 1166 cm⁻¹, and where such bonds swing, as in a molecular ion, this method can overstate four-phonon scattering. Without four-phonon scattering, whose calculated rates are unsure once they are so high, the mean width would be 5.1%. The fitted force constants give no imaginary phonon.", "The solution itself came to 1.25 W/(m K), as a mean over directions. That and the figures below may be far off, and count as no values. In our tests, crystals that were too anharmonic mostly came out at 0.4 to 0.9 times their measured conductivities, but CuI at 4 times. The force constants were fitted to the forces in 70 randomly displaced supercells, with Born charges found by perturbation theory with r²SCAN.", "By direction, the solution came to 0.99 W/(m K) along a, 1.39 along b and 1.37 along c.", "The heat capacity is 2.37 MJ/(m³ K). In displacements as large as classical thermal motion's, the cubic forces are 20% of the harmonic ones. The strongest bonds set that figure, which says little of a loosely held atom. Over all the modes, most of which carry little heat, the phonons' widths are on average 11.8% of their frequencies, and would be 5.1% without four-phonon scattering. Four-phonon collisions make 33% of the scattering of those that carry the heat.", "Half of the heat is carried by phonons below 237 cm⁻¹, and nine tenths below 619, in a spectrum that reaches 1166 and whose widest gap runs from 757 to 943. Half is carried by free paths of over 0.79 nm, in modes that hold 8.3% of the heat capacity. Half is carried by phonons that are faster than 2.4 km/s, and half by those that live longer than 0.34 ps. These medians follow whichever modes still carry the heat, so more scattering can raise them.", "By frequency, in steps of 100 cm⁻¹ from zero, the shares of the heat are 26, 18, 17, 7, 10, 9, 7 and 2%, with 3% above 800. By branch, counted from the lowest at each wavevector, the first 6 carry 7, 6, 1, 4, 1 and 1%, and the other 78 together 81%.", "These are the 8 modes with the largest shares of the heat on this mesh of 225 wavevectors, each with its number of equivalent wavevectors, its frequency, speed and lifetime, and their joint share: branch 4 at q = (0, 0, 1/9), ×2, 40 cm⁻¹, 4.6 km/s, 3.0 ps, 1.9%; branch 2 at q = (0, 1/5, 1/9), ×4, 31 cm⁻¹, 3.0 km/s, 3.3 ps, 1.6%; branch 2 at q = (0, 0, 1/9), ×2, 25 cm⁻¹, 3.2 km/s, 5.3 ps, 1.6%; branch 1 at q = (0, 1/5, 0), ×2, 25 cm⁻¹, 3.3 km/s, 4.2 ps, 1.4%; branch 1 at q = (0, 0, 1/9), ×2, 20 cm⁻¹, 3.0 km/s, 4.8 ps, 1.2%; branch 1 at q = (1/5, 0, 0), ×2, 20 cm⁻¹, 2.6 km/s, 5.1 ps, 1.2%; branch 2 at q = (1/5, 0, 0), ×2, 25 cm⁻¹, 2.7 km/s, 4.1 ps, 1.0%; branch 4 at q = (0, 1/5, 0), ×2, 37 cm⁻¹, 3.7 km/s, 2.2 ps, 0.9%. The modes nearest Γ also stand for the longer waves that the mesh misses, so their shares, and those of the lowest frequencies, depend on the mesh. The four-phonon rates are sampled at random, so the lifetime and share of a mode that is scattered mostly that way can be far off.", "It would be 30% higher without four-phonon scattering, 1% higher with one isotope of each element, and the same by relaxation times, which treat every collision as resisting the flow. Tunnelling between modes gives 59% of it, or 0.74 W/(m K), which is left out of the shares of the heat above. Our own correction for the longest sound waves, which phono3py's mesh samples poorly, gives 2% of the conductivity. In grains of 100 nm, whose walls scatter every phonon, it is 1.24 W/(m K), or 99% as much. That includes 0.74 W/(m K) of tunnelling, which was calculated again with the walls' scattering added to the modes' widths. Of the heat in those grains, tunnelling aside, half is carried below 242 cm⁻¹ and nine tenths below 622, and the lowest three branches carry 13%. With tunnelling, the conductivity within such a grain is 0.99 W/(m K) along a, 1.38 along b and 1.35 along c. Tunnelling isn't calculated again for the mean values without four-phonon scattering and with one isotope of each element, but is held at 0.74 W/(m K).", "By the fitted force constants, the lowest optical mode at Γ is 28 cm⁻¹, with 60% of its kinetic energy on O (27% on O1 and 17% on O4) and 36% on Rb; and the lowest mode of the waves that double the cell, at q = (1/2, 0, 0), is 40 cm⁻¹, with 66% of its kinetic energy on Rb and 22% on O. Under 40 cm⁻¹ the fit can be off by tens of cm⁻¹, and can hide a weak instability. A mode can be low because its atoms are heavy, so these shares needn't show which atom is held most loosely.", "At 600 K its phonons are strongly damped. Heat then also shifts their frequencies, which is left out, and can change the value by a third or more. The widths and the four-phonon share may be too high, and the conductivity too low, since the crystal has stiff bonds, with phonons up to 1166 cm⁻¹, and where such bonds swing, as in a molecular ion, this method can overstate four-phonon scattering.", "A separate calculation of its harmonic spectrum, by frozen waves, found no imaginary mode at its own wavevectors."]}, "run_times": {"this_property": ["Drawing of randomly displaced supercells: 3 s on 4 vCPUs (AMD EPYC).", "r²SCAN single point, 74 runs: from 6 s (140 atoms, 1 k-point) to 26 s (140 atoms, 4 k-points) on 16 vCPUs (AMD EPYC), summing to 17 min.", "r²SCAN DFPT permittivity and Born charges with their ground state (28 atoms, 24 k-points, further k-points of its own for the field's response): 19 s on 16 vCPUs (AMD EPYC).", "phono3py and FourPhonon, phonon Boltzmann transport with three-phonon scattering and randomly sampled four-phonon processes, after a fit of force constants to given forces (28 atoms, 225 three-phonon q-points): 7.8 min on 16 vCPUs (AMD EPYC).", "Together these used 6.7 vCPU-hours."]}}